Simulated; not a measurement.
{"formula": "BaZrO3", "space_group": "Imma", "property": "electronic permittivity and Born charges", "method": {"name": "HSE06 perturbation theory, with the ions held, on the structure from r²SCAN", "program": "dft", "known_error": "In our tests of HSE06 on 19 crystals without moments, the electronic permittivity was typically 2% from the measured one, and at worst 35% too low."}, "notes": ["The indices and the reflectance, at normal incidence, hold well below the gap and above the vibrations, and the polarisability is by Clausius and Mossotti's relation. A single permittivity is a mean over directions, and the single index and the reflectance follow from the mean electronic permittivity. The principal indices are listed lowest first, and the birefringence is their spread.", "Tensors have x along a and y in the plane of a and b, and a Born tensor is that of the atom at its site's listed position, with a row for each direction of the field. An element's sites are numbered in the structure's order.", "The structure's stability wasn't tested in HSE06.", "The remaining notes are on the crystal's structure and ground state.", "The gap in r²SCAN is typically 20 to 30% too narrow, by our tests."], "values": {"electronic_permittivity": 4.24, "refractive_index": 2.06, "principal_refractive_indices": [2.059, 2.059, 2.06], "birefringence": 0.001, "reflectance_below_the_gap": 0.12, "electronic_polarisability_Å3_per_formula_unit": 9.22, "electronic_permittivity_tensor": [[4.24, 0, 0], [0, 4.24, 0], [0, 0, 4.24]], "born_charges_e": [{"site": "Ba", "mean": 2.72, "tensor": [[2.71, 0, 0], [0, 2.71, 0], [0, 0, 2.72]]}, {"site": "Zr", "mean": 5.89, "tensor": [[5.89, 0, 0], [0, 5.89, 0.03], [0, -0.03, 5.89]]}, {"site": "O1", "mean": -2.87, "tensor": [[-1.98, 0, 0], [0, -4.64, 0], [0, 0, -1.99]]}, {"site": "O2", "mean": -2.87, "tensor": [[-3.31, 0, -1.33], [0, -1.98, 0], [-1.33, 0, -3.31]]}]}, "measured": ["Measured on BaZrO3 (Pm-3m): electronic permittivity 4."], "structure": {"cell": {"a": 5.946, "b": 8.408, "c": 5.947}, "sites": [["Ba", "4e", 0, 0.25, 0.5], ["Zr", "4a", 0, 0, 0], ["O", "4e", 0, 0.25, 0.0098], ["O", "8g", 0.25, 0.5049, 0.25]], "relaxed_in": "r²SCAN", "starting_structure": "a calculated one from the Open Quantum Materials Database"}, "ground_state": {"method": "r²SCAN", "program": "dft", "energy_above_hull_meV_per_atom": 0, "magnetic_order": "none"}, "notes_on_the_results": {"notes": ["The remaining notes are on the crystal's structure and ground state.", "The crystal's relaxation began in space group Pnma with 20 atoms in the primitive cell, and ended within 0.03 Å of the higher symmetry of space group Imma."]}, "run_times": {"this_property": ["HSE06 single point (10 atoms, 16 k-points): 6 s on 16 vCPUs (AMD EPYC).", "HSE06 DFPT permittivity and Born charges with their ground state (10 atoms, 16 k-points, 144-point k-mesh for the field's response in a reduced basis, 256-point k-mesh for the sum of the electric susceptibility, 2×2×2 k-mesh for the exact exchange in that response): 11 min on 16 vCPUs (AMD EPYC).", "Together these used 3.0 vCPU-hours."]}}